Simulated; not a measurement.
{"formula": "CaAg2HgCl6", "space_group": "R3", "property": "spin–orbit splittings at the band edges", "method": {"name": "r²SCAN with spin–orbit coupling", "program": "dft", "known_error": "In our tests on 11 semiconductors with no atom heavier than tellurium, r²SCAN's split-off energies were typically 5% under the measured ones (in Carrier and Wei, arXiv:cond-mat/0403409), while its gaps are usually too narrow, and its spin splittings have had only one test against measurement (Sakano et al., arXiv:1205.3005)."}, "notes": ["The bands, and so the gap, were made self-consistent with spin–orbit coupling, with no atom moved.", "The remaining notes are on the crystal's structure and ground state.", "r²SCAN+rVV10 puts Cu's and Ag's filled d levels too high, so such a compound's gap is typically 1 to 2 eV too narrow, and can close."], "structure": {"cell": {"a": 6.838, "c": 18.256}, "sites": [["Ag", "3a", 0, 0, 0], ["Ag", "3a", 0, 0, 0.4977], ["Ca", "3a", 0, 0, 0.6999], ["Hg", "3a", 0, 0, 0.203], ["Cl", "9b", 0.0247, 0.3502, 0.2707], ["Cl", "9b", 0.0298, 0.6725, 0.7729]], "relaxed_in": "r²SCAN+rVV10", "starting_structure": "a calculated one from the Alexandria database"}, "values": {"r²SCAN_gap_without_the_coupling_eV": 1.9, "r²SCAN_gap_with_the_coupling_eV": 1.85, "valence_top_at": "Γ", "conduction_bottom_at": "Γ", "valence_spin_splitting_meV": 0, "valence_spin_splitting_coefficient_α_eV_Å": 0.07, "conduction_spin_splitting_meV": 0, "conduction_spin_splitting_coefficient_α_eV_Å": "under 0.05"}, "ground_state": {"method": "r²SCAN+rVV10", "program": "dft", "energy_above_hull_meV_per_atom": 36, "magnetic_order": "none"}, "notes_on_the_results": {"notes": ["Without the coupling, neither edge is a threefold level that lies clear of the other bands, so no split-off energy is given.", "Spins at the valence edge: the band's two branches lie within 1 meV of each other. Near Γ they part by 2αk, with a linear coefficient α of 0.07 eV Å across [0 0 1] and 0.05 along it. The spins keep mostly to one axis, along [0 0 1]. Their component along it makes up 100% of their squared length, with each direction of k weighted by its splitting squared. But the spin–orbit field that splits the branches keeps less to one axis than the spins do, since they follow it more fully along some axes than along others. The field's share, which is the largest α² over the sum of α² along α's three principal axes, is 39%, and counts as the overall share. Rashba's pattern makes up 0% of the spins' squared length, with the same weights.", "Spins at the conduction edge: the band's two branches lie within 1 meV of each other. Near Γ they have no splitting that is linear in k, or one with a coefficient under 0.05 eV Å."]}, "run_times": {"this_property": ["r²SCAN single point, 2 runs (10 atoms): 14 s (50 k-points) and 21 s (196 k-points) on 4 vCPUs (Intel Xeon).", "r²SCAN single point with band energies, 2 runs (10 atoms, 50 k-points): 13 s (bands at 3 k-points) and 22 s (bands at 40 k-points) on 4 vCPUs (Intel Xeon).", "r²SCAN+SOC single point with band energies (10 atoms, 50 k-points, with a search for the band edges over many further k-points): 13 s on 16 vCPUs (AMD EPYC).", "Together these used 8.1 vCPU-minutes."]}}